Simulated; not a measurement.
{"formula": "ThAgPO", "space_group": "P4/nmm", "property": "band gap", "method": {"name": "HSE06, without phonons or spin–orbit coupling, but for the values that name the coupling", "program": "dft", "known_error": "In our tests on 80 compounds of Cu or Ag, HSE06 missed the measured gap by 0.35 eV on average, and was usually too narrow."}, "notes": ["HSE06's band edges were sought on its k-mesh, at points where the ground state's bands lie at or near their edges, and where its own levels pointed to a narrower gap. So a place that symmetry doesn't fix is usually taken from those bands, and is only rough.", "The change that spin–orbit coupling makes to the gap is from HSE06 made self-consistent with it.", "Coordinates of k are in the reciprocal axes of the conventional cell."], "structure": {"origin_choice": 2, "cell": {"a": 3.973, "c": 8.843}, "sites": [["Th", "2c", 0.25, 0.25, 0.3467], ["Ag", "2a", 0.75, 0.25, 0], ["P", "2c", 0.25, 0.25, 0.7989], ["O", "2b", 0.75, 0.25, 0.5]], "relaxed_in": "r²SCAN", "starting_structure": "a calculated one from the Materials Project"}, "values": {"band_gap_eV": 0.41, "gap_type": "indirect", "valence_top_at": "Γ", "conduction_bottom_at": "Z", "least_direct_gap_eV": 0.73, "least_direct_gap_at": "near k = (0, 0, 0.25)", "band_gap_with_spin_orbit_eV": 0.3, "least_direct_gap_with_spin_orbit_eV": 0.63}, "ground_state": {"method": "r²SCAN", "program": "dft", "energy_above_hull_meV_per_atom": 0, "band_gap_eV": 0.17, "band_gap_with_spin_orbit_eV": 0.09, "magnetic_order": "none"}, "run_times": {"this_property": ["HSE06 single point with band energies, 7 runs (8 atoms): from 13 s (36 k-points, bands at 2 k-points) to 32 s (147 k-points, bands at 9 k-points) on 16 vCPUs (AMD EPYC), summing to 3.2 min.", "HSE06 single point (8 atoms, 147 k-points): 25 s on 16 vCPUs (AMD EPYC).", "HSE06+SOC single point with band energies (8 atoms, 36 k-points, bands at 2 k-points): 66 s on 16 vCPUs (AMD EPYC).", "Together these used 75 vCPU-minutes."]}}